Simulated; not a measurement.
{"formula": "PtSe", "space_group": "P4_2/mmc", "property": "Bader charges", "method": {"name": "r²SCAN, with Bader's analysis of the density", "program": "our DFT code", "known_error": "In our tests on over 100 crystals, our DFT code's and VASP's mean charges of an element differed by 0.01 e in the median, and by about 0.3 e at most, in perchlorates, where our DFT code's match a calculation with all the electrons."}, "notes": ["A Bader charge is not an oxidation state: in a salt it's usually smaller, and in an alloy it also counts how the atoms share the space.", "Our own script averages the atoms' charges, and gives any maximum of the density on a bond between two like atoms of a non-metal or metalloid to those atoms.", "The values leave out spin–orbit coupling.", "The remaining notes are on the crystal's structure and ground state.", "The ground state's two gaps alone don't show whether spin–orbit coupling has inverted the bands."], "caution": "The crystal's structure or ground state is in some doubt; see the notes after the results.", "structure": {"cell": {"a": 3.669, "c": 6.433}, "sites": [["Pt", "2c", 0, 0.5, 0], ["Se", "2e", 0, 0, 0.25]], "relaxed_in": "r²SCAN", "starting_structure": "a calculated one, made by putting other elements into a structure from the Materials Project or the Crystallography Open Database and relaxing it with the learned potential PET-OMat"}, "values": {"mean_charges_e": {"Pt": 0.07, "Se": -0.07}, "mean_basin_volumes_Å3": {"Pt": 23.1, "Se": 20.2}}, "ground_state": {"method": "r²SCAN", "program": "our DFT code", "energy_above_hull_meV_per_atom": 17, "magnetic_order": "none"}, "notes_on_the_results": {"notes": ["The remaining notes are on the crystal's structure and ground state.", "In r²SCAN, a gap as narrow as this crystal's is often half the real one, or less."]}, "run_times": {"this_property": ["Our DFT code, r²SCAN single point with Bader charges (4 atoms, 392 k-points): 4 s on 4 vCPUs (AMD EPYC)."]}}